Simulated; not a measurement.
{"formula": "MoSeS", "space_group": "R3m", "property": "point defect", "of": {"defect": "Se on S's site"}, "method": {"name": "HSE06 supercell at one k-point, with the atoms held where r²SCAN+rVV10 left them after a search in PBEsol, and corrected for its size", "program": "VASP 6.6.1, with our DFT code for the band gap and the permittivities, and pydefect 0.10.1 for the correction", "known_error": "This sort of defect wasn't checked systematically, but donors' levels deeper than 0.1 eV were 0.3 eV from measured ones on average, and anion vacancies' 0.5 eV."}, "notes": ["Charges from +2 to −2 were calculated, in a supercell of 48 atoms whose images lie 9.8 Å apart. There, at one mean-value k-point, away from Γ, VASP relaxed eleven defect structures with PBEsol, and then, with r²SCAN+rVV10, the best at each charge that the defect held. A relaxation stops, often at its first step in the second functional, once it is predicted to gain under 4 meV more in the first or 8 meV in the second, and that gain is counted. One that runs out of steps may have up to 50 meV left. The size correction (after Kumagai and Oba) uses a static permittivity of 6.6 to 16.0 by axis.", "VASP then ran HSE06 on one of the defect's structures and on the perfect cell, with the atoms held. Those are the states that were stable in r²SCAN or might become so, and the hybrid hasn't tested any other charge. The valence-band top is the perfect cell's highest level, moved by r²SCAN's step from its k-point to the true top, and the gap of 1.4 eV is HSE06's by our DFT code.", "An electron that might trap itself beside it wasn't sought. Only the nearest neighbours are listed, so longer bonds may be left out."], "caution": "The crystal's structure or ground state is in some doubt; see the notes after the results.", "values": {"host_band_gap_eV": 1.38, "stable_charges": [0], "transition_levels": []}, "structure": {"cell": {"a": 3.241, "c": 19.07}, "sites": [["Mo", "3a", 0, 0, 0], ["Se", "3a", 0, 0, 0.2447], ["S", "3a", 0, 0, 0.4131]], "relaxed_in": "r²SCAN+rVV10", "starting_structure": "a calculated one from the Open Quantum Materials Database"}, "ground_state": {"method": "r²SCAN+rVV10", "program": "our DFT code", "energy_above_hull_meV_per_atom": 7, "magnetic_order": "none"}, "notes_on_the_results": {"notes": ["The defect is neutral at every Fermi level, with no level found in the gap. No positive state was found to be stable in the gap. No negative state was found to be stable in the gap.", "Counting from the valence-band top, the study from r²SCAN+rVV10's energies, in the same gap, has no level in the gap.", "At a charge of 0, it has 3 Mo at 2.53 Å, where S had 3 Mo at 2.41 Å.", "The remaining notes are on the crystal's structure and ground state.", "At its size, the gap in r²SCAN+rVV10 is typically 20 to 40% too narrow, by our tests, and can be under half the real one."]}, "run_times": {"this_property": ["Our DFT code, r²SCAN single point, 2 runs (3 atoms): 3 s (196 k-points) and 4 s (722 k-points) on 4 vCPUs (AMD EPYC).", "Our DFT code, r²SCAN single point with band energies, 3 runs (3 atoms): from 4 s (196 k-points, bands at 37 k-points) to 6 s (432 k-points, bands at 4 k-points) on 4 vCPUs (AMD EPYC), summing to 16 s.", "Our DFT code, HSE06 single point with band energies (3 atoms, 432 k-points, bands at 3 k-points): 39 s on 16 vCPUs (AMD EPYC).", "Our DFT code, r²SCAN DFPT Γ-point phonons, permittivity and Born charges with their ground state (3 atoms, 338 k-points, further k-points of its own for the field's response): 28 s on 4 vCPUs (AMD EPYC).", "pydefect, finite-size charge corrections, 10 runs: 2 to 3 s each on 4 vCPUs (AMD EPYC), summing to 23 s.", "Its runs, timed or not, include those on the perfect crystal, and the semilocal search for the defect's structures."]}}